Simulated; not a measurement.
{"material": "amorphous SiO₂/largely crystalline HfO₂ with an oxide layer of 75% Ba and 25% V", "family": "dipole layers between amorphous silica and largely crystalline hafnia", "design": {"dopant": "V", "codopant": "Ba", "share": 75}, "added_cations_1e14_per_cm2": {"Ba": 5.44, "V": 1.81}, "method": "Learned potentials made this structure. NEP89 quenched the two films, and PET-MAD relaxed them, and then, with every mass set to 25 u, melted the middle of the stack at 5000 K, held it at 3200 K for 4.5 ps, cooled it to 1400 K in 9 ps and then to 100 K, and relaxed it. r²SCAN at 500 eV (PAW, Γ point, dipole correction) then relaxed it for up to 12 steps, towards 0.12 eV/Å. Atoms tagged 0 stayed where the potentials put them, and those tagged 2 moved as one body. The undoped stacks' and crystalline oxides' values were calculated beforehand in the DFT code, with the same PAW files. A threshold shift is the vacuum step of a blank, which is the same stack with a layer of HfO₂, less this stack's.", "check_against_measurements": "This method missed its check: for six elements, differences between mean shifts were 0.32 V off, where 0.25 was allowed and predicting no change gives 0.44. That supports a large change's direction, and not its size. The other quantities are unchecked. No measured shift was compared for Ba. No measured shift was compared for V.", "limits": "There is no silicon channel, gate metal or fixed charge, and the layer was put at the interface by hand. The potentials have no explicit long-range electrostatics. PET-MAD's energies favour large dipoles more than r²SCAN's do, so it probably exaggerates differences between layers. The slab's free faces can set its gap. The melt's height is fixed by an assumed volume for each oxide, which the added thickness mostly repeats.", "note": "This is one small glass. Its step scatters from glass to glass by 0.6 to 1.2 V, depending on the layer, so only the mean of many is a prediction. A state's shares are as the DFT code divides it among the atoms, and another division would give other shares.", "zero_of_the_shifts": "The blank only adds HfO₂ to HfO₂, which should shift nothing, yet its vacuum step lies 0.26 ± 0.05 V from that of the stack with no layer, for an unknown cause. So the zero of these shifts is unsure by about that much, and those from the blank were mostly more negative than the measured ones.", "threshold_shift_of_all_cells_V": {"mean": -1.229, "standard_error": 0.091, "cells": 128, "mean_from_the_stack_with_no_layer": -0.965}, "r2SCAN": {"vacuum_step_hafnia_less_silica_eV": -0.594, "slab_gap_eV": 2.426, "highest_filled_state_shares": {"O": 0.94, "Si": 0.05, "Hf": 0.0, "V": 0.0, "Ba": 0.01}, "lowest_empty_state_shares": {"O": 0.3, "Si": 0.0, "Hf": 0.03, "V": 0.66, "Ba": 0.01}, "threshold_shift_V": -0.956, "largest_force_left_eV_per_angstrom": 0.068, "dopants": {"Ba": {"effective_coordination_number": 5.44, "oxygen_bond_angstrom": 2.663, "share_of_its_oxygens_on_Si": 0.4, "share_of_its_oxygens_on_Hf": 0.67}, "V": {"effective_coordination_number": 3.84, "oxygen_bond_angstrom": 1.702, "share_of_its_oxygens_on_Si": 0.12, "share_of_its_oxygens_on_Hf": 0.5}}, "Si_O_Si_bridges": 43, "oxygens_on_one_Si": 10, "O_O_bonds": 0}, "structure_from_the_learned_potentials": {"cell_angstrom": [10.5, 10.5, 30.0], "elements": "O O Si O O O O O O O Si O O O Si Si O O Si Si O O Si Si O O Si O Si Si O Si Si Si Si Si O Si Si O Si O Si O O O O O Si O O O O O O Si O O O O O O O Si O O Si O O O O O Hf O O Hf O O O O O Hf Hf Hf O Hf O O O O Hf O O O Hf O O Hf Hf O O O O O O O Hf O O O Hf Hf Hf O O O O O O O O Hf O O O Hf Hf Hf O Hf O Hf O O Hf O O O O Hf Hf Hf O O O V V O Ba Ba O Ba O O Ba Ba O O O Ba O O O", "tags": "0101110100101101000010010111110001110000000001010000111101111101111110002112122122111122222122111122112112122111211221212211211212222112112212211111111111111111111", "positions_angstrom": [[8.918, 8.432, 8.455], [3.447, 0.187, 12.444], [9.775, 1.052, 7.222], [8.008, 10.195, 10.209], [9.733, 8.163, 10.972], [5.68, 0.618, 11.139], [4.837, 8.443, 8.053], [10.278, 2.892, 13.409], [6.283, 1.078, 8.669], [0.777, 1.049, 6.634], [6.475, 7.942, 12.057], [5.702, 6.305, 5.625], [0.727, 0.211, 11.101], [4.832, 6.512, 10.029], [7.134, 6.383, 6.497], [3.196, 1.649, 13.169], [3.78, 4.45, 5.37], [2.109, 9.531, 5.509], [1.842, 8.138, 6.351], [5.511, 2.351, 8.023], [7.661, 8.914, 16.214], [2.535, 3.349, 7.324], [4.111, 5.93, 6.021], [7.916, 3.838, 10.462], [6.579, 3.515, 7.801], [0.777, 7.562, 17.645], [0.521, 1.325, 10.038], [3.931, 4.972, 11.962], [0.993, 6.563, 16.353], [8.573, 8.64, 10.042], [4.159, 5.885, 7.645], [8.142, 3.76, 7.523], [2.794, 3.078, 8.893], [0.791, 2.458, 14.643], [2.554, 4.196, 11.479], [10.35, 3.679, 11.99], [8.94, 2.442, 6.922], [2.239, 0.499, 6.207], [9.228, 8.556, 6.865], [8.087, 7.658, 6.095], [5.133, 6.892, 8.488], [8.111, 5.044, 6.498], [3.501, 2.99, 6.059], [4.367, 2.756, 9.092], [4.866, 2.257, 6.549], [10.496, 2.729, 10.724], [2.849, 6.98, 5.702], [6.426, 4.494, 10.748], [3.508, 9.333, 8.383], [3.264, 0.193, 7.489], [6.653, 6.576, 8.039], [2.259, 8.384, 7.92], [7.188, 7.868, 10.606], [1.119, 4.749, 12.061], [4.458, 2.258, 13.896], [4.444, 10.084, 11.321], [0.204, 7.961, 6.407], [2.488, 4.326, 9.875], [7.6, 2.252, 10.705], [5.986, 6.413, 12.445], [5.045, 8.724, 11.946], [1.569, 3.727, 15.278], [8.663, 4.085, 9.034], [6.948, 0.864, 10.136], [3.618, 9.728, 9.961], [8.851, 4.332, 11.727], [5.299, 5.56, 11.239], [1.904, 1.816, 9.309], [1.881, 1.324, 14.145], [9.102, 10.183, 6.612], [2.8, 1.732, 5.277], [9.939, 0.973, 8.841], [10.354, 7.991, 24.297], [4.611, 7.876, 16.169], [5.318, 2.612, 20.471], [6.853, 2.743, 24.299], [1.551, 2.649, 20.925], [1.606, 4.036, 24.671], [3.354, 1.268, 22.909], [6.336, 7.674, 18.627], [10.352, 9.242, 22.713], [3.354, 2.741, 24.297], [5.855, 8.965, 17.13], [10.242, 9.188, 20.598], [8.658, 8.042, 20.129], [7.02, 3.785, 20.661], [8.604, 1.597, 24.723], [3.354, 6.518, 22.911], [6.855, 6.518, 22.911], [8.602, 9.286, 24.671], [8.604, 5.405, 23.198], [8.549, 10.354, 21.12], [10.355, 6.52, 22.907], [1.603, 1.595, 24.721], [0.297, 3.908, 17.0], [3.496, 5.062, 19.168], [10.141, 5.69, 16.083], [10.3, 3.842, 20.495], [3.354, 7.992, 24.298], [5.103, 1.595, 24.723], [1.617, 10.392, 21.146], [0.167, 10.307, 18.986], [10.353, 1.269, 22.91], [3.132, 10.284, 19.095], [6.309, 2.318, 17.919], [5.104, 6.845, 24.723], [5.041, 6.413, 19.541], [6.853, 9.241, 22.715], [10.353, 3.992, 22.717], [4.991, 10.414, 20.943], [6.928, 9.072, 20.546], [1.608, 1.198, 19.535], [6.855, 7.99, 24.298], [8.593, 2.718, 20.134], [8.614, 5.076, 21.098], [5.1, 4.036, 24.672], [8.6, 4.037, 24.673], [1.634, 5.178, 20.984], [6.854, 1.268, 22.911], [3.282, 2.283, 19.023], [8.606, 6.845, 24.723], [5.104, 0.155, 23.198], [5.147, 7.87, 20.922], [7.825, 0.545, 14.546], [3.353, 3.992, 22.713], [3.436, 3.657, 20.59], [4.934, 0.983, 19.102], [1.602, 0.156, 23.196], [5.179, 5.112, 21.111], [5.103, 5.406, 23.199], [5.103, 9.286, 24.671], [8.602, 0.157, 23.198], [6.853, 3.99, 22.715], [3.446, 7.573, 19.026], [3.283, 8.961, 20.61], [1.602, 9.286, 24.669], [4.777, 0.102, 17.172], [1.386, 7.897, 20.466], [3.354, 9.24, 22.714], [10.354, 2.742, 24.299], [1.761, 6.283, 19.202], [1.603, 5.406, 23.199], [1.602, 6.845, 24.723], [7.357, 8.532, 13.266], [1.771, 7.242, 15.14], [8.192, 9.425, 14.587], [6.856, 3.825, 17.414], [6.127, 4.333, 15.997], [1.012, 8.723, 12.402], [3.821, 5.528, 15.136], [8.55, 3.732, 17.169], [2.46, 9.463, 16.511], [0.399, 2.6, 18.594], [6.582, 4.9, 18.843], [8.75, 1.009, 17.837], [8.644, 6.73, 17.956], [9.816, 9.245, 14.524], [6.657, 10.227, 18.926], [1.914, 5.395, 17.144], [6.867, 2.691, 13.723], [0.01, 5.104, 18.901], [2.671, 2.682, 12.009], [10.391, 2.058, 15.927]]}, "structure_after_r2SCAN": {"cell_angstrom": [10.5, 10.5, 30.0], "elements": "O O Si O O O O O O O Si O O O Si Si O O Si Si O O Si Si O O Si O Si Si O Si Si Si Si Si O Si Si O Si O Si O O O O O Si O O O O O O Si O O O O O O O Si O O Si O O O O O Hf O O Hf O O O O O Hf Hf Hf O Hf O O O O Hf O O O Hf O O Hf Hf O O O O O O O Hf O O O Hf Hf Hf O O O O O O O O Hf O O O Hf Hf Hf O Hf O Hf O O Hf O O O O Hf Hf Hf O O O V V O Ba Ba O Ba O O Ba Ba O O O Ba O O O", "tags": "0101110100101101000010010111110001110000000001010000111101111101111110002112122122111122222122111122112112122111211221212211211212222112112212211111111111111111111", "positions_angstrom": [[8.918, 8.432, 8.455], [3.448, 0.212, 12.415], [9.775, 1.052, 7.222], [8.015, 10.207, 10.207], [9.727, 8.157, 10.956], [5.682, 0.623, 11.126], [4.837, 8.443, 8.053], [10.292, 2.886, 13.293], [6.283, 1.078, 8.669], [0.777, 1.049, 6.634], [6.483, 7.96, 12.022], [5.702, 6.305, 5.625], [0.699, 0.284, 11.13], [4.818, 6.534, 10.025], [7.134, 6.383, 6.497], [3.214, 1.689, 13.108], [3.78, 4.45, 5.37], [2.109, 9.531, 5.509], [1.842, 8.138, 6.351], [5.511, 2.351, 8.023], [7.694, 9.031, 16.029], [2.535, 3.349, 7.324], [4.111, 5.93, 6.021], [7.905, 3.856, 10.45], [6.579, 3.515, 7.801], [0.735, 7.747, 17.339], [0.515, 1.362, 10.03], [3.921, 5.009, 11.937], [0.955, 6.746, 16.056], [8.571, 8.649, 10.037], [4.159, 5.885, 7.645], [8.142, 3.76, 7.523], [2.794, 3.078, 8.893], [0.815, 2.508, 14.527], [2.549, 4.229, 11.445], [10.351, 3.728, 11.919], [8.94, 2.442, 6.922], [2.239, 0.499, 6.207], [9.228, 8.556, 6.865], [8.087, 7.658, 6.095], [5.133, 6.892, 8.488], [8.111, 5.044, 6.498], [3.501, 2.99, 6.059], [4.367, 2.756, 9.092], [4.866, 2.257, 6.549], [10.499, 2.806, 10.634], [2.849, 6.98, 5.702], [6.412, 4.505, 10.728], [3.508, 9.333, 8.383], [3.264, 0.193, 7.489], [6.653, 6.576, 8.039], [2.259, 8.384, 7.92], [7.17, 7.884, 10.56], [1.116, 4.8, 12.003], [4.477, 2.325, 13.796], [4.449, 10.093, 11.312], [0.204, 7.961, 6.407], [2.493, 4.352, 9.839], [7.596, 2.27, 10.696], [5.998, 6.431, 12.422], [5.049, 8.738, 11.948], [1.576, 3.823, 15.074], [8.663, 4.085, 9.034], [6.953, 0.874, 10.136], [3.616, 9.723, 9.958], [8.843, 4.372, 11.698], [5.298, 5.579, 11.226], [1.912, 1.812, 9.299], [1.915, 1.361, 14.097], [9.102, 10.183, 6.612], [2.8, 1.732, 5.277], [9.939, 0.973, 8.841], [10.337, 8.127, 23.997], [4.617, 8.008, 15.94], [5.312, 2.777, 20.141], [6.836, 2.879, 24.0], [1.547, 2.802, 20.667], [1.589, 4.173, 24.371], [3.336, 1.404, 22.61], [6.333, 7.846, 18.381], [10.335, 9.379, 22.414], [3.337, 2.878, 23.998], [5.845, 9.128, 16.874], [10.232, 9.351, 20.302], [8.657, 8.209, 19.815], [7.002, 3.95, 20.376], [8.587, 1.734, 24.424], [3.336, 6.655, 22.612], [6.838, 6.654, 22.611], [8.585, 9.422, 24.372], [8.587, 5.542, 22.899], [8.529, 10.506, 20.807], [10.338, 6.657, 22.608], [1.586, 1.732, 24.422], [0.276, 4.085, 16.761], [3.476, 5.237, 18.867], [10.125, 5.848, 15.776], [10.287, 4.005, 20.213], [3.337, 8.128, 23.999], [5.086, 1.732, 24.423], [1.607, 10.545, 20.848], [0.169, 10.483, 18.698], [10.336, 1.405, 22.611], [3.116, 10.458, 18.797], [6.286, 2.489, 17.581], [5.087, 6.982, 24.424], [5.019, 6.595, 19.265], [6.836, 9.378, 22.415], [10.336, 4.129, 22.417], [4.964, 10.572, 20.642], [6.918, 9.221, 20.252], [1.597, 1.374, 19.264], [6.838, 8.127, 23.998], [8.566, 2.872, 19.861], [8.597, 5.238, 20.789], [5.082, 4.173, 24.372], [8.583, 4.174, 24.374], [1.614, 5.334, 20.678], [6.837, 1.405, 22.612], [3.258, 2.459, 18.728], [8.589, 6.982, 24.424], [5.086, 0.292, 22.899], [5.124, 8.024, 20.654], [7.806, 0.651, 14.358], [3.336, 4.128, 22.414], [3.422, 3.828, 20.289], [4.91, 1.149, 18.801], [1.585, 0.292, 22.896], [5.156, 5.263, 20.808], [5.086, 5.542, 22.899], [5.086, 9.422, 24.372], [8.585, 0.293, 22.899], [6.836, 4.127, 22.416], [3.426, 7.75, 18.748], [3.268, 9.134, 20.317], [1.585, 9.423, 24.37], [4.78, 0.271, 16.87], [1.358, 8.06, 20.16], [3.337, 9.377, 22.414], [10.337, 2.878, 24.0], [1.738, 6.46, 18.911], [1.586, 5.543, 22.899], [1.585, 6.982, 24.424], [7.411, 8.567, 13.18], [1.75, 7.408, 14.844], [8.241, 9.555, 14.432], [6.848, 4.004, 17.128], [6.131, 4.536, 15.714], [1.022, 8.744, 12.379], [3.804, 5.665, 14.963], [8.542, 3.908, 16.887], [2.444, 9.651, 16.247], [0.373, 2.808, 18.379], [6.556, 5.067, 18.539], [8.724, 1.191, 17.667], [8.624, 6.884, 17.667], [9.871, 9.426, 14.387], [6.624, 10.392, 18.642], [1.886, 5.597, 16.857], [6.861, 2.833, 13.62], [-0.013, 5.286, 18.612], [2.656, 2.711, 11.951], [10.407, 2.158, 15.805]]}, "run_times": ["melt and quench of 2 cells with the learned potential PET-MAD, 64 runs (163 atoms): 2,195 to 5,053 s each on 4 vCPUs (AMD EPYC, Intel Xeon).", "r²SCAN relaxation, 128 runs (163 atoms): 127 to 901 s each on 16 vCPUs (AMD EPYC, Intel Xeon).", "HSE06 single point, 4 runs (163 atoms): 440 to 866 s each on 16 vCPUs (AMD EPYC, Intel Xeon)."]}